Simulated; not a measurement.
{"series": "Exchange of hydroxide, oxide or water for HF, to give Mo(V) with n × fluoride, at a net charge of 0", "what_changes": "the number of ligands, n", "about": "These values are gathered from the members' own records, and the series may have further members that aren't given here. A pair of members is compared in the methods that have both. The methods disagree on it if two put it in opposite orders, each by more than any stated margin, and it's otherwise too close to tell if one is within that margin. Signs are counted likewise. A percentage is null where the mean size is within the margin. Agreement between methods doesn't show that they're right.", "quantities": [{"quantity": "log₁₀ K of exchange, with 12 outer waters", "methods_and_checks": ["Single points in def2-TZVPD and SMD water, with any CCSD(T) in a local approximation (DLPNO) and near its basis limit, on B3LYP-D4's structures and vibrations of the lowest forms that a learned potential proposed, at 25 °C. Any CCSD(T) has ωB97M-V's outer waters. All methods share their arrangements, which scatter by about 6 kJ/mol a solute, so small differences between members may be chance. We found too few measured constants of this sort to check it. As a rough guide, this is the check of our binding constants. Against 553 binding constants that were measured, or follow from measured constants, ωB97M-V's values with 12 outer waters were 2.5 powers of ten off on average (50% of their mean size), with a mean error of +1.8."], "members": [{"member": "n = 1", "note": "[MoO(OH)₃(H₂O)] + HF ⇌ [MoOF(OH)₂(H₂O)₂].", "ωB97M-V": 5.7, "PBE0-D3(BJ)": 3.2, "r²SCAN-D4": 3.9}, {"member": "n = 2", "note": "[MoOF(OH)₂(H₂O)₂] + HF ⇌ [MoOF₂(OH)(H₂O)₂] + H₂O. Its record lists a doubt.", "ωB97M-V": 3.3, "PBE0-D3(BJ)": 2.4, "r²SCAN-D4": 2.0}, {"member": "n = 3", "note": "[MoOF₂(OH)(H₂O)₂] + HF ⇌ [MoOF₃(H₂O)₂] + H₂O. Its record lists a doubt.", "ωB97M-V": 3.9, "PBE0-D3(BJ)": 3.2, "r²SCAN-D4": 2.6}], "agreement": {"margin": 0.5, "all methods": {"on_each_member's_sign": {"agree": 3, "disagree": 0}, "on_each_pair's_order": {"agree": 2, "disagree": 0, "too_close_to_tell": 1}}, "PBE0-D3(BJ) against ωB97M-V": {"on_each_member's_sign": {"agree": 3, "disagree": 0}, "on_each_pair's_order": {"agree": 2, "disagree": 0, "too_close_to_tell": 1}, "mean_difference": -1.37, "mean_absolute_difference_as_percent_of_the_mean_size": 31.8, "mean_absolute_difference_in_changes_between_members_as_percent_of_their_mean_size": 75.0}, "r²SCAN-D4 against ωB97M-V": {"on_each_member's_sign": {"agree": 3, "disagree": 0}, "on_each_pair's_order": {"agree": 3, "disagree": 0}, "mean_difference": -1.47, "mean_absolute_difference_as_percent_of_the_mean_size": 34.1, "mean_absolute_difference_in_changes_between_members_as_percent_of_their_mean_size": 20.8}}}, {"quantity": "log₁₀ K of exchange, with no outer waters", "methods_and_checks": ["Single points in def2-TZVPD and SMD water, with any CCSD(T) in a local approximation (DLPNO) and near its basis limit, on B3LYP-D4's structures and vibrations of the lowest forms that a learned potential proposed, at 25 °C. Each species' form was chosen by ωB97M-V, allowing for outer waters, and so needn't be its lowest without them, or in another method. We found too few measured constants of this sort to check it. As a rough guide, this is the check of our binding constants. Against 553 binding constants that were measured, or follow from measured constants, ωB97M-V's values with no outer waters were 9.3 powers of ten off on average (185% of their mean size), with a mean error of +9.3."], "members": [{"member": "n = 1", "note": "[MoO(OH)₃(H₂O)] + HF ⇌ [MoOF(OH)₂(H₂O)₂].", "ωB97M-V": 6.2, "PBE0-D3(BJ)": 4.8, "r²SCAN-D4": 6.5, "LC-ωPBE-D3(BJ)": 6.0}, {"member": "n = 2", "note": "[MoOF(OH)₂(H₂O)₂] + HF ⇌ [MoOF₂(OH)(H₂O)₂] + H₂O. Its record lists a doubt.", "ωB97M-V": 5.7, "PBE0-D3(BJ)": 5.1, "r²SCAN-D4": 5.6, "LC-ωPBE-D3(BJ)": 6.1}, {"member": "n = 3", "note": "[MoOF₂(OH)(H₂O)₂] + HF ⇌ [MoOF₃(H₂O)₂] + H₂O. Its record lists a doubt.", "ωB97M-V": 7.1, "PBE0-D3(BJ)": 6.5, "r²SCAN-D4": 7.2, "LC-ωPBE-D3(BJ)": 7.5}, {"member": "n = 4", "note": "[MoOF₃(H₂O)₂] + HF ⇌ [MoOF₃(HF)(H₂O)] + H₂O.", "ωB97M-V": -5.0, "PBE0-D3(BJ)": -4.8, "r²SCAN-D4": -4.7, "LC-ωPBE-D3(BJ)": -5.1}, {"member": "n = 5", "note": "[MoOF₃(HF)(H₂O)] + HF ⇌ [MoF₅(H₂O)] + H₂O.", "ωB97M-V": -6.2, "PBE0-D3(BJ)": -5.7, "r²SCAN-D4": -2.3, "LC-ωPBE-D3(BJ)": -4.8}], "agreement": {"margin": 0.5, "all methods": {"on_each_member's_sign": {"agree": 5, "disagree": 0}, "on_each_pair's_order": {"agree": 8, "disagree": 1, "too_close_to_tell": 1}}, "PBE0-D3(BJ) against ωB97M-V": {"on_each_member's_sign": {"agree": 5, "disagree": 0}, "on_each_pair's_order": {"agree": 9, "disagree": 0, "too_close_to_tell": 1}, "mean_difference": -0.38, "mean_absolute_difference_as_percent_of_the_mean_size": 10.9, "mean_absolute_difference_in_changes_between_members_as_percent_of_their_mean_size": 12.2}, "r²SCAN-D4 against ωB97M-V": {"on_each_member's_sign": {"agree": 5, "disagree": 0}, "on_each_pair's_order": {"agree": 8, "disagree": 1, "too_close_to_tell": 1}, "mean_difference": 0.9, "mean_absolute_difference_as_percent_of_the_mean_size": 15.6, "mean_absolute_difference_in_changes_between_members_as_percent_of_their_mean_size": 21.7}, "LC-ωPBE-D3(BJ) against ωB97M-V": {"on_each_member's_sign": {"agree": 5, "disagree": 0}, "on_each_pair's_order": {"agree": 8, "disagree": 0, "too_close_to_tell": 2}, "mean_difference": 0.38, "mean_absolute_difference_as_percent_of_the_mean_size": 8.3, "mean_absolute_difference_in_changes_between_members_as_percent_of_their_mean_size": 9.8}}}, {"quantity": "the product's shortest bond from the centre to that ligand, in Å", "methods_and_checks": ["B3LYP-D4 in C-PCM water, with no outer waters. Each species' form was chosen by ωB97M-V, allowing for outer waters, and so needn't be its lowest without them, or in another method."], "members": [{"member": "n = 1", "note": "In [MoOF(OH)₂(H₂O)₂].", "B3LYP-D4": 1.97}, {"member": "n = 2", "note": "In [MoOF₂(OH)(H₂O)₂].", "B3LYP-D4": 1.927}, {"member": "n = 3", "note": "In [MoOF₃(H₂O)₂].", "B3LYP-D4": 1.921}, {"member": "n = 4", "note": "In [MoOF₃(HF)(H₂O)].", "B3LYP-D4": 1.915}, {"member": "n = 5", "note": "In [MoF₅(H₂O)].", "B3LYP-D4": 1.846}]}]}